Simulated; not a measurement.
{"series": "N atoms in place of O in amorphous In–Ga–Zn oxides in which Zn is 5/6 of the cations", "what_changes": "how much of the rest is Ga, in place of In, and the rate of cooling where the members' names differ in it", "about": "These values are gathered from the members' own records, and the series may have further members that aren't given here. A pair of members is compared in the methods that have both. The methods disagree on it if two put it in opposite orders, each by more than any stated margin, and it's otherwise too close to tell if one is within that margin. Signs are counted likewise. A percentage is null where the mean size is within the margin. Agreement between methods doesn't show that they're right.", "quantities": [{"quantity": "the mean over sites of the level (+1/−1) from the conduction edge, in eV", "methods_and_checks": ["Plane-wave PAW DFT in our DFT code, in periodic amorphous cells of about 72 metal atoms that a learned potential quenched and r²SCAN relaxed. r²SCAN found the structures, and the hybrids are single points there. DD-PBE0 has 1/ε∞ of exact exchange, and HISS is a double range-separated hybrid. Each site is an O that was chosen at random, apart from its cell's others. \"HSE06, relaxed\" is no single point, but has each structure converged again in HSE06. At each charge DFT relaxed starting structures about the site. Where a first round of those gave a form of the wanted sort, with an even number of electrons, a learned potential proposed more. The lowest form of that sort was taken, which needn't be the lowest in the cell. Where hops were searched, it then settled, step by step, into any lower minimum that it reaches with its charge kept, either over less than 0.2 eV or, if that minimum is no hop away, by a way no higher than its lowest hop. The film wasn't annealed about it. At −1 it's the ion N³⁻ at the chosen O's site, or within 2.5 Å of it. At 0 that N has one hole, and at +1 it's bonded to a neighbouring O, wherever the two then lie. A lone N with two holes, or one that is bonded to several O, wasn't searched. A single hole counts as trapped if two atoms have at least 0.45 of its spin in r²SCAN, by Hirshfeld's moments. r²SCAN tends to spread a hole, and to distort the film too little about it. It may find none where a hybrid would, and the hybrids' single points may bind one too weakly. That, or a missed form, would make the correlation energy U too low. A formation energy has the Fermi level at the same method's conduction edge, counts N from ½N₂ and O from ½O₂ at rest, and has Kumagai and Oba's correction for a charge's images. A level (q/q′) is the Fermi level at which those charges' lowest forms tie. Unless they say otherwise, levels are counted from the same method's conduction edge in the perfect cell, with its atoms at rest, so a positive one is in the band. The valence edge is that cell's highest filled level, and a level under it means that the holes would rather be in the band. Two charges' forms may lie at different places, and what is calculated from both then includes the energy of that move. A site that has no such form, as one that traps nothing, has no value. Two sites that lead to one form count once. The methods share their sites, so they can agree on a difference that is only the sites' scatter. At 30 sites of ten such defects in three compositions, r²SCAN's search was repeated with up to twice the starts and other random shakes. Of their 55 forms, 51 kept their energy within 0.05 eV. The other four differed by 0.3 to 0.5 eV (20 to 35% of r²SCAN's mean gap), two each way, so a search can miss a lower form. In cells four times as large, relaxed again in r²SCAN at the lower cutoff and with no new search, 55 formation energies moved by 0.13 eV, and 39 levels by 0.12 (root mean squares; both about 9% of that gap). Those of charged added O, of two holes and of two trapped electrons moved by up to 0.5. At the same structures, 16 r²SCAN levels differed in VASP by 0.04 eV, and 47 formation energies by 0.08 (root mean squares; 3 and 6% of that gap). From each method's conduction edge, 27 two-electron levels of added O, and of N, F or Cl in an O's place, lay on average 0.60 eV higher in r²SCAN than in the RPA with G₀W₀'s edge, and 0.42 higher in HSE06 (20 and 14% of G₀W₀'s gap). DD-PBE0's and HISS's differed from the RPA's by 2 and 4% of it (root mean squares). No energy or level of this defect in an amorphous film was compared with a measurement, so those and their trends with composition are unchecked. In crystals, the enthalpies of making Zn₃N₂, GaN and InN from their metals' oxides and N₂, with O₂ given off, were compared with measured ones, at 298 K and with r²SCAN's harmonic modes. HSE06's were 8% too low (0.39 eV for each N; a root mean square), which misses our bar of 0.2 eV, DD-PBE0's 8%, r²SCAN's 6% and HISS's 3%. HSE06's changes between metals were off by 22% of the measured changes, within our bar of 50%. In crystalline ZnO, the (0/−1) level's depth under the conduction edge was compared with a measured optical threshold. HSE06's was 45% too shallow (0.95 eV), which misses our bar of 0.3 eV, r²SCAN's 72%, DD-PBE0's 30% and HISS's 27%, though a threshold can overstate a level's depth. There HSE06 puts most of the neutral form's hole on N, as is observed. The level's change between oxides is unchecked. HSE06's gap of amorphous InGaZnO₄ is 21% under measured ones, and DD-PBE0's and HISS's are 8 to 9% over."], "members": [{"member": "In:Ga:Zn = 1:0:5, cooled at 30 K/ps", "note": "Over 12 of 12 sites, with a standard error of about 0.06.", "r²SCAN": -0.4, "HSE06": -0.58, "DD-PBE0": -0.9, "HISS": -0.96, "HSE06, relaxed": -0.6}, {"member": "In:Ga:Zn = 0:1:5, cooled at 30 K/ps", "note": "Over 14 of 14 sites, with a standard error of about 0.10.", "r²SCAN": -0.84, "HSE06": -1.09, "DD-PBE0": -1.55, "HISS": -1.48, "HSE06, relaxed": -1.1}], "agreement": {"margin": 0.13, "all methods": {"on_each_member's_sign": {"agree": 2, "disagree": 0}, "on_each_pair's_order": {"agree": 1, "disagree": 0}}, "HSE06 against r²SCAN": {"on_each_member's_sign": {"agree": 2, "disagree": 0}, "on_each_pair's_order": {"agree": 1, "disagree": 0}, "mean_difference": -0.215, "mean_absolute_difference_as_percent_of_the_mean_size": 34.7, "mean_absolute_difference_in_changes_between_members_as_percent_of_their_mean_size": 15.9}, "DD-PBE0 against r²SCAN": {"on_each_member's_sign": {"agree": 2, "disagree": 0}, "on_each_pair's_order": {"agree": 1, "disagree": 0}, "mean_difference": -0.605, "mean_absolute_difference_as_percent_of_the_mean_size": 97.6, "mean_absolute_difference_in_changes_between_members_as_percent_of_their_mean_size": 47.7}, "HISS against r²SCAN": {"on_each_member's_sign": {"agree": 2, "disagree": 0}, "on_each_pair's_order": {"agree": 1, "disagree": 0}, "mean_difference": -0.6, "mean_absolute_difference_as_percent_of_the_mean_size": 96.8, "mean_absolute_difference_in_changes_between_members_as_percent_of_their_mean_size": 18.2}, "HSE06, relaxed against r²SCAN": {"on_each_member's_sign": {"agree": 2, "disagree": 0}, "on_each_pair's_order": {"agree": 1, "disagree": 0}, "mean_difference": -0.23, "mean_absolute_difference_as_percent_of_the_mean_size": 37.1, "mean_absolute_difference_in_changes_between_members_as_percent_of_their_mean_size": 13.6}}}, {"quantity": "the mean over sites of the level (+1/0) from the conduction edge, in eV", "methods_and_checks": ["Plane-wave PAW DFT in our DFT code, in periodic amorphous cells of about 72 metal atoms that a learned potential quenched and r²SCAN relaxed. r²SCAN found the structures, and the hybrids are single points there. DD-PBE0 has 1/ε∞ of exact exchange, and HISS is a double range-separated hybrid. Each site is an O that was chosen at random, apart from its cell's others. \"HSE06, relaxed\" is no single point, but has each structure converged again in HSE06. At each charge DFT relaxed starting structures about the site. Where a first round of those gave a form of the wanted sort, with an even number of electrons, a learned potential proposed more. The lowest form of that sort was taken, which needn't be the lowest in the cell. Where hops were searched, it then settled, step by step, into any lower minimum that it reaches with its charge kept, either over less than 0.2 eV or, if that minimum is no hop away, by a way no higher than its lowest hop. The film wasn't annealed about it. At −1 it's the ion N³⁻ at the chosen O's site, or within 2.5 Å of it. At 0 that N has one hole, and at +1 it's bonded to a neighbouring O, wherever the two then lie. A lone N with two holes, or one that is bonded to several O, wasn't searched. A single hole counts as trapped if two atoms have at least 0.45 of its spin in r²SCAN, by Hirshfeld's moments. r²SCAN tends to spread a hole, and to distort the film too little about it. It may find none where a hybrid would, and the hybrids' single points may bind one too weakly. That, or a missed form, would make the correlation energy U too low. A formation energy has the Fermi level at the same method's conduction edge, counts N from ½N₂ and O from ½O₂ at rest, and has Kumagai and Oba's correction for a charge's images. A level (q/q′) is the Fermi level at which those charges' lowest forms tie. Unless they say otherwise, levels are counted from the same method's conduction edge in the perfect cell, with its atoms at rest, so a positive one is in the band. The valence edge is that cell's highest filled level, and a level under it means that the holes would rather be in the band. Two charges' forms may lie at different places, and what is calculated from both then includes the energy of that move. A site that has no such form, as one that traps nothing, has no value. Two sites that lead to one form count once. The methods share their sites, so they can agree on a difference that is only the sites' scatter. At 30 sites of ten such defects in three compositions, r²SCAN's search was repeated with up to twice the starts and other random shakes. Of their 55 forms, 51 kept their energy within 0.05 eV. The other four differed by 0.3 to 0.5 eV (20 to 35% of r²SCAN's mean gap), two each way, so a search can miss a lower form. In cells four times as large, relaxed again in r²SCAN at the lower cutoff and with no new search, 55 formation energies moved by 0.13 eV, and 39 levels by 0.12 (root mean squares; both about 9% of that gap). Those of charged added O, of two holes and of two trapped electrons moved by up to 0.5. At the same structures, 16 r²SCAN levels differed in VASP by 0.04 eV, and 47 formation energies by 0.08 (root mean squares; 3 and 6% of that gap). From each method's conduction edge, 27 two-electron levels of added O, and of N, F or Cl in an O's place, lay on average 0.60 eV higher in r²SCAN than in the RPA with G₀W₀'s edge, and 0.42 higher in HSE06 (20 and 14% of G₀W₀'s gap). DD-PBE0's and HISS's differed from the RPA's by 2 and 4% of it (root mean squares). No energy or level of this defect in an amorphous film was compared with a measurement, so those and their trends with composition are unchecked. In crystals, the enthalpies of making Zn₃N₂, GaN and InN from their metals' oxides and N₂, with O₂ given off, were compared with measured ones, at 298 K and with r²SCAN's harmonic modes. HSE06's were 8% too low (0.39 eV for each N; a root mean square), which misses our bar of 0.2 eV, DD-PBE0's 8%, r²SCAN's 6% and HISS's 3%. HSE06's changes between metals were off by 22% of the measured changes, within our bar of 50%. In crystalline ZnO, the (0/−1) level's depth under the conduction edge was compared with a measured optical threshold. HSE06's was 45% too shallow (0.95 eV), which misses our bar of 0.3 eV, r²SCAN's 72%, DD-PBE0's 30% and HISS's 27%, though a threshold can overstate a level's depth. There HSE06 puts most of the neutral form's hole on N, as is observed. The level's change between oxides is unchecked. HSE06's gap of amorphous InGaZnO₄ is 21% under measured ones, and DD-PBE0's and HISS's are 8 to 9% over."], "members": [{"member": "In:Ga:Zn = 1:0:5, cooled at 30 K/ps", "note": "Over 10 of 12 sites, with a standard error of about 0.10.", "r²SCAN": -0.45, "HSE06": -0.39, "DD-PBE0": -0.71, "HISS": -0.82, "HSE06, relaxed": -0.42}, {"member": "In:Ga:Zn = 0:1:5, cooled at 30 K/ps", "note": "Over 14 of 14 sites, with a standard error of about 0.15.", "r²SCAN": -1.13, "HSE06": -1.23, "DD-PBE0": -1.72, "HISS": -1.78, "HSE06, relaxed": -1.23}], "agreement": {"margin": 0.21, "all methods": {"on_each_member's_sign": {"agree": 2, "disagree": 0}, "on_each_pair's_order": {"agree": 1, "disagree": 0}}, "HSE06 against r²SCAN": {"on_each_member's_sign": {"agree": 2, "disagree": 0}, "on_each_pair's_order": {"agree": 1, "disagree": 0}, "mean_difference": -0.02, "mean_absolute_difference_as_percent_of_the_mean_size": 10.1, "mean_absolute_difference_in_changes_between_members_as_percent_of_their_mean_size": 23.5}, "DD-PBE0 against r²SCAN": {"on_each_member's_sign": {"agree": 2, "disagree": 0}, "on_each_pair's_order": {"agree": 1, "disagree": 0}, "mean_difference": -0.425, "mean_absolute_difference_as_percent_of_the_mean_size": 53.8, "mean_absolute_difference_in_changes_between_members_as_percent_of_their_mean_size": 48.5}, "HISS against r²SCAN": {"on_each_member's_sign": {"agree": 2, "disagree": 0}, "on_each_pair's_order": {"agree": 1, "disagree": 0}, "mean_difference": -0.51, "mean_absolute_difference_as_percent_of_the_mean_size": 64.6, "mean_absolute_difference_in_changes_between_members_as_percent_of_their_mean_size": 41.2}, "HSE06, relaxed against r²SCAN": {"on_each_member's_sign": {"agree": 2, "disagree": 0}, "on_each_pair's_order": {"agree": 1, "disagree": 0}, "mean_difference": -0.035, "mean_absolute_difference_as_percent_of_the_mean_size": 8.2, "mean_absolute_difference_in_changes_between_members_as_percent_of_their_mean_size": 19.1}}}, {"quantity": "the mean over sites of the level (0/−1) from the conduction edge, in eV", "methods_and_checks": ["Plane-wave PAW DFT in our DFT code, in periodic amorphous cells of about 72 metal atoms that a learned potential quenched and r²SCAN relaxed. r²SCAN found the structures, and the hybrids are single points there. DD-PBE0 has 1/ε∞ of exact exchange, and HISS is a double range-separated hybrid. Each site is an O that was chosen at random, apart from its cell's others. \"HSE06, relaxed\" is no single point, but has each structure converged again in HSE06. At each charge DFT relaxed starting structures about the site. Where a first round of those gave a form of the wanted sort, with an even number of electrons, a learned potential proposed more. The lowest form of that sort was taken, which needn't be the lowest in the cell. Where hops were searched, it then settled, step by step, into any lower minimum that it reaches with its charge kept, either over less than 0.2 eV or, if that minimum is no hop away, by a way no higher than its lowest hop. The film wasn't annealed about it. At −1 it's the ion N³⁻ at the chosen O's site, or within 2.5 Å of it. At 0 that N has one hole, and at +1 it's bonded to a neighbouring O, wherever the two then lie. A lone N with two holes, or one that is bonded to several O, wasn't searched. A single hole counts as trapped if two atoms have at least 0.45 of its spin in r²SCAN, by Hirshfeld's moments. r²SCAN tends to spread a hole, and to distort the film too little about it. It may find none where a hybrid would, and the hybrids' single points may bind one too weakly. That, or a missed form, would make the correlation energy U too low. A formation energy has the Fermi level at the same method's conduction edge, counts N from ½N₂ and O from ½O₂ at rest, and has Kumagai and Oba's correction for a charge's images. A level (q/q′) is the Fermi level at which those charges' lowest forms tie. Unless they say otherwise, levels are counted from the same method's conduction edge in the perfect cell, with its atoms at rest, so a positive one is in the band. The valence edge is that cell's highest filled level, and a level under it means that the holes would rather be in the band. Two charges' forms may lie at different places, and what is calculated from both then includes the energy of that move. A site that has no such form, as one that traps nothing, has no value. Two sites that lead to one form count once. The methods share their sites, so they can agree on a difference that is only the sites' scatter. At 30 sites of ten such defects in three compositions, r²SCAN's search was repeated with up to twice the starts and other random shakes. Of their 55 forms, 51 kept their energy within 0.05 eV. The other four differed by 0.3 to 0.5 eV (20 to 35% of r²SCAN's mean gap), two each way, so a search can miss a lower form. In cells four times as large, relaxed again in r²SCAN at the lower cutoff and with no new search, 55 formation energies moved by 0.13 eV, and 39 levels by 0.12 (root mean squares; both about 9% of that gap). Those of charged added O, of two holes and of two trapped electrons moved by up to 0.5. At the same structures, 16 r²SCAN levels differed in VASP by 0.04 eV, and 47 formation energies by 0.08 (root mean squares; 3 and 6% of that gap). From each method's conduction edge, 27 two-electron levels of added O, and of N, F or Cl in an O's place, lay on average 0.60 eV higher in r²SCAN than in the RPA with G₀W₀'s edge, and 0.42 higher in HSE06 (20 and 14% of G₀W₀'s gap). DD-PBE0's and HISS's differed from the RPA's by 2 and 4% of it (root mean squares). No energy or level of this defect in an amorphous film was compared with a measurement, so those and their trends with composition are unchecked. In crystals, the enthalpies of making Zn₃N₂, GaN and InN from their metals' oxides and N₂, with O₂ given off, were compared with measured ones, at 298 K and with r²SCAN's harmonic modes. HSE06's were 8% too low (0.39 eV for each N; a root mean square), which misses our bar of 0.2 eV, DD-PBE0's 8%, r²SCAN's 6% and HISS's 3%. HSE06's changes between metals were off by 22% of the measured changes, within our bar of 50%. In crystalline ZnO, the (0/−1) level's depth under the conduction edge was compared with a measured optical threshold. HSE06's was 45% too shallow (0.95 eV), which misses our bar of 0.3 eV, r²SCAN's 72%, DD-PBE0's 30% and HISS's 27%, though a threshold can overstate a level's depth. There HSE06 puts most of the neutral form's hole on N, as is observed. The level's change between oxides is unchecked. HSE06's gap of amorphous InGaZnO₄ is 21% under measured ones, and DD-PBE0's and HISS's are 8 to 9% over."], "members": [{"member": "In:Ga:Zn = 1:0:5, cooled at 30 K/ps", "note": "Over 10 of 12 sites, with a standard error of about 0.05.", "r²SCAN": -0.29, "HSE06": -0.71, "DD-PBE0": -1.02, "HISS": -1.04, "HSE06, relaxed": -0.71}, {"member": "In:Ga:Zn = 0:1:5, cooled at 30 K/ps", "note": "Over 14 of 14 sites, with a standard error of about 0.09.", "r²SCAN": -0.55, "HSE06": -0.95, "DD-PBE0": -1.37, "HISS": -1.18, "HSE06, relaxed": -0.96}], "agreement": {"margin": 0.12, "all methods": {"on_each_member's_sign": {"agree": 2, "disagree": 0}, "on_each_pair's_order": {"agree": 1, "disagree": 0}}, "HSE06 against r²SCAN": {"on_each_member's_sign": {"agree": 2, "disagree": 0}, "on_each_pair's_order": {"agree": 1, "disagree": 0}, "mean_difference": -0.41, "mean_absolute_difference_as_percent_of_the_mean_size": 97.6, "mean_absolute_difference_in_changes_between_members_as_percent_of_their_mean_size": 7.7}, "DD-PBE0 against r²SCAN": {"on_each_member's_sign": {"agree": 2, "disagree": 0}, "on_each_pair's_order": {"agree": 1, "disagree": 0}, "mean_difference": -0.775, "mean_absolute_difference_as_percent_of_the_mean_size": 184.5, "mean_absolute_difference_in_changes_between_members_as_percent_of_their_mean_size": 34.6}, "HISS against r²SCAN": {"on_each_member's_sign": {"agree": 2, "disagree": 0}, "on_each_pair's_order": {"agree": 1, "disagree": 0}, "mean_difference": -0.69, "mean_absolute_difference_as_percent_of_the_mean_size": 164.3, "mean_absolute_difference_in_changes_between_members_as_percent_of_their_mean_size": 46.2}, "HSE06, relaxed against r²SCAN": {"on_each_member's_sign": {"agree": 2, "disagree": 0}, "on_each_pair's_order": {"agree": 1, "disagree": 0}, "mean_difference": -0.415, "mean_absolute_difference_as_percent_of_the_mean_size": 98.8, "mean_absolute_difference_in_changes_between_members_as_percent_of_their_mean_size": 3.8}}}, {"quantity": "the mean over sites of the level (+1/−1) over the valence edge, in eV", "methods_and_checks": ["Plane-wave PAW DFT in our DFT code, in periodic amorphous cells of about 72 metal atoms that a learned potential quenched and r²SCAN relaxed. r²SCAN found the structures, and the hybrids are single points there. DD-PBE0 has 1/ε∞ of exact exchange, and HISS is a double range-separated hybrid. Each site is an O that was chosen at random, apart from its cell's others. \"HSE06, relaxed\" is no single point, but has each structure converged again in HSE06. At each charge DFT relaxed starting structures about the site. Where a first round of those gave a form of the wanted sort, with an even number of electrons, a learned potential proposed more. The lowest form of that sort was taken, which needn't be the lowest in the cell. Where hops were searched, it then settled, step by step, into any lower minimum that it reaches with its charge kept, either over less than 0.2 eV or, if that minimum is no hop away, by a way no higher than its lowest hop. The film wasn't annealed about it. At −1 it's the ion N³⁻ at the chosen O's site, or within 2.5 Å of it. At 0 that N has one hole, and at +1 it's bonded to a neighbouring O, wherever the two then lie. A lone N with two holes, or one that is bonded to several O, wasn't searched. A single hole counts as trapped if two atoms have at least 0.45 of its spin in r²SCAN, by Hirshfeld's moments. r²SCAN tends to spread a hole, and to distort the film too little about it. It may find none where a hybrid would, and the hybrids' single points may bind one too weakly. That, or a missed form, would make the correlation energy U too low. A formation energy has the Fermi level at the same method's conduction edge, counts N from ½N₂ and O from ½O₂ at rest, and has Kumagai and Oba's correction for a charge's images. A level (q/q′) is the Fermi level at which those charges' lowest forms tie. Unless they say otherwise, levels are counted from the same method's conduction edge in the perfect cell, with its atoms at rest, so a positive one is in the band. The valence edge is that cell's highest filled level, and a level under it means that the holes would rather be in the band. Two charges' forms may lie at different places, and what is calculated from both then includes the energy of that move. A site that has no such form, as one that traps nothing, has no value. Two sites that lead to one form count once. The methods share their sites, so they can agree on a difference that is only the sites' scatter. At 30 sites of ten such defects in three compositions, r²SCAN's search was repeated with up to twice the starts and other random shakes. Of their 55 forms, 51 kept their energy within 0.05 eV. The other four differed by 0.3 to 0.5 eV (20 to 35% of r²SCAN's mean gap), two each way, so a search can miss a lower form. In cells four times as large, relaxed again in r²SCAN at the lower cutoff and with no new search, 55 formation energies moved by 0.13 eV, and 39 levels by 0.12 (root mean squares; both about 9% of that gap). Those of charged added O, of two holes and of two trapped electrons moved by up to 0.5. At the same structures, 16 r²SCAN levels differed in VASP by 0.04 eV, and 47 formation energies by 0.08 (root mean squares; 3 and 6% of that gap). From each method's conduction edge, 27 two-electron levels of added O, and of N, F or Cl in an O's place, lay on average 0.60 eV higher in r²SCAN than in the RPA with G₀W₀'s edge, and 0.42 higher in HSE06 (20 and 14% of G₀W₀'s gap). DD-PBE0's and HISS's differed from the RPA's by 2 and 4% of it (root mean squares). No energy or level of this defect in an amorphous film was compared with a measurement, so those and their trends with composition are unchecked. In crystals, the enthalpies of making Zn₃N₂, GaN and InN from their metals' oxides and N₂, with O₂ given off, were compared with measured ones, at 298 K and with r²SCAN's harmonic modes. HSE06's were 8% too low (0.39 eV for each N; a root mean square), which misses our bar of 0.2 eV, DD-PBE0's 8%, r²SCAN's 6% and HISS's 3%. HSE06's changes between metals were off by 22% of the measured changes, within our bar of 50%. In crystalline ZnO, the (0/−1) level's depth under the conduction edge was compared with a measured optical threshold. HSE06's was 45% too shallow (0.95 eV), which misses our bar of 0.3 eV, r²SCAN's 72%, DD-PBE0's 30% and HISS's 27%, though a threshold can overstate a level's depth. There HSE06 puts most of the neutral form's hole on N, as is observed. The level's change between oxides is unchecked. HSE06's gap of amorphous InGaZnO₄ is 21% under measured ones, and DD-PBE0's and HISS's are 8 to 9% over."], "members": [{"member": "In:Ga:Zn = 1:0:5, cooled at 30 K/ps", "note": "Over 12 of 12 sites, with a standard error of about 0.06.", "r²SCAN": 0.52, "HSE06": 1.47, "DD-PBE0": 1.87, "HISS": 1.97, "HSE06, relaxed": 1.48}, {"member": "In:Ga:Zn = 0:1:5, cooled at 30 K/ps", "note": "Over 14 of 14 sites, with a standard error of about 0.10.", "r²SCAN": 0.49, "HSE06": 1.44, "DD-PBE0": 2.05, "HISS": 1.94, "HSE06, relaxed": 1.46}], "agreement": {"margin": 0.14, "all methods": {"on_each_member's_sign": {"agree": 2, "disagree": 0}, "on_each_pair's_order": {"agree": 0, "disagree": 0, "too_close_to_tell": 1}}, "HSE06 against r²SCAN": {"on_each_member's_sign": {"agree": 2, "disagree": 0}, "on_each_pair's_order": {"agree": 0, "disagree": 0, "too_close_to_tell": 1}, "mean_difference": 0.95, "mean_absolute_difference_as_percent_of_the_mean_size": 188.1, "mean_absolute_difference_in_changes_between_members_as_percent_of_their_mean_size": null}, "DD-PBE0 against r²SCAN": {"on_each_member's_sign": {"agree": 2, "disagree": 0}, "on_each_pair's_order": {"agree": 0, "disagree": 0, "too_close_to_tell": 1}, "mean_difference": 1.46, "mean_absolute_difference_as_percent_of_the_mean_size": 288.1, "mean_absolute_difference_in_changes_between_members_as_percent_of_their_mean_size": null}, "HISS against r²SCAN": {"on_each_member's_sign": {"agree": 2, "disagree": 0}, "on_each_pair's_order": {"agree": 0, "disagree": 0, "too_close_to_tell": 1}, "mean_difference": 1.45, "mean_absolute_difference_as_percent_of_the_mean_size": 287.1, "mean_absolute_difference_in_changes_between_members_as_percent_of_their_mean_size": null}, "HSE06, relaxed against r²SCAN": {"on_each_member's_sign": {"agree": 2, "disagree": 0}, "on_each_pair's_order": {"agree": 0, "disagree": 0, "too_close_to_tell": 1}, "mean_difference": 0.965, "mean_absolute_difference_as_percent_of_the_mean_size": 191.1, "mean_absolute_difference_in_changes_between_members_as_percent_of_their_mean_size": null}}}, {"quantity": "the mean over sites of the level (+1/0) over the valence edge, in eV", "methods_and_checks": ["Plane-wave PAW DFT in our DFT code, in periodic amorphous cells of about 72 metal atoms that a learned potential quenched and r²SCAN relaxed. r²SCAN found the structures, and the hybrids are single points there. DD-PBE0 has 1/ε∞ of exact exchange, and HISS is a double range-separated hybrid. Each site is an O that was chosen at random, apart from its cell's others. \"HSE06, relaxed\" is no single point, but has each structure converged again in HSE06. At each charge DFT relaxed starting structures about the site. Where a first round of those gave a form of the wanted sort, with an even number of electrons, a learned potential proposed more. The lowest form of that sort was taken, which needn't be the lowest in the cell. Where hops were searched, it then settled, step by step, into any lower minimum that it reaches with its charge kept, either over less than 0.2 eV or, if that minimum is no hop away, by a way no higher than its lowest hop. The film wasn't annealed about it. At −1 it's the ion N³⁻ at the chosen O's site, or within 2.5 Å of it. At 0 that N has one hole, and at +1 it's bonded to a neighbouring O, wherever the two then lie. A lone N with two holes, or one that is bonded to several O, wasn't searched. A single hole counts as trapped if two atoms have at least 0.45 of its spin in r²SCAN, by Hirshfeld's moments. r²SCAN tends to spread a hole, and to distort the film too little about it. It may find none where a hybrid would, and the hybrids' single points may bind one too weakly. That, or a missed form, would make the correlation energy U too low. A formation energy has the Fermi level at the same method's conduction edge, counts N from ½N₂ and O from ½O₂ at rest, and has Kumagai and Oba's correction for a charge's images. A level (q/q′) is the Fermi level at which those charges' lowest forms tie. Unless they say otherwise, levels are counted from the same method's conduction edge in the perfect cell, with its atoms at rest, so a positive one is in the band. The valence edge is that cell's highest filled level, and a level under it means that the holes would rather be in the band. Two charges' forms may lie at different places, and what is calculated from both then includes the energy of that move. A site that has no such form, as one that traps nothing, has no value. Two sites that lead to one form count once. The methods share their sites, so they can agree on a difference that is only the sites' scatter. At 30 sites of ten such defects in three compositions, r²SCAN's search was repeated with up to twice the starts and other random shakes. Of their 55 forms, 51 kept their energy within 0.05 eV. The other four differed by 0.3 to 0.5 eV (20 to 35% of r²SCAN's mean gap), two each way, so a search can miss a lower form. In cells four times as large, relaxed again in r²SCAN at the lower cutoff and with no new search, 55 formation energies moved by 0.13 eV, and 39 levels by 0.12 (root mean squares; both about 9% of that gap). Those of charged added O, of two holes and of two trapped electrons moved by up to 0.5. At the same structures, 16 r²SCAN levels differed in VASP by 0.04 eV, and 47 formation energies by 0.08 (root mean squares; 3 and 6% of that gap). From each method's conduction edge, 27 two-electron levels of added O, and of N, F or Cl in an O's place, lay on average 0.60 eV higher in r²SCAN than in the RPA with G₀W₀'s edge, and 0.42 higher in HSE06 (20 and 14% of G₀W₀'s gap). DD-PBE0's and HISS's differed from the RPA's by 2 and 4% of it (root mean squares). No energy or level of this defect in an amorphous film was compared with a measurement, so those and their trends with composition are unchecked. In crystals, the enthalpies of making Zn₃N₂, GaN and InN from their metals' oxides and N₂, with O₂ given off, were compared with measured ones, at 298 K and with r²SCAN's harmonic modes. HSE06's were 8% too low (0.39 eV for each N; a root mean square), which misses our bar of 0.2 eV, DD-PBE0's 8%, r²SCAN's 6% and HISS's 3%. HSE06's changes between metals were off by 22% of the measured changes, within our bar of 50%. In crystalline ZnO, the (0/−1) level's depth under the conduction edge was compared with a measured optical threshold. HSE06's was 45% too shallow (0.95 eV), which misses our bar of 0.3 eV, r²SCAN's 72%, DD-PBE0's 30% and HISS's 27%, though a threshold can overstate a level's depth. There HSE06 puts most of the neutral form's hole on N, as is observed. The level's change between oxides is unchecked. HSE06's gap of amorphous InGaZnO₄ is 21% under measured ones, and DD-PBE0's and HISS's are 8 to 9% over."], "members": [{"member": "In:Ga:Zn = 1:0:5, cooled at 30 K/ps", "note": "Over 10 of 12 sites, with a standard error of about 0.11.", "r²SCAN": 0.48, "HSE06": 1.66, "DD-PBE0": 2.07, "HISS": 2.12, "HSE06, relaxed": 1.67}, {"member": "In:Ga:Zn = 0:1:5, cooled at 30 K/ps", "note": "Over 14 of 14 sites, with a standard error of about 0.15.", "r²SCAN": 0.2, "HSE06": 1.3, "DD-PBE0": 1.88, "HISS": 1.64, "HSE06, relaxed": 1.32}], "agreement": {"margin": 0.21, "all methods": {"on_each_member's_sign": {"agree": 1, "disagree": 0, "too_close_to_tell": 1}, "on_each_pair's_order": {"agree": 0, "disagree": 0, "too_close_to_tell": 1}}, "HSE06 against r²SCAN": {"on_each_member's_sign": {"agree": 1, "disagree": 0, "too_close_to_tell": 1}, "on_each_pair's_order": {"agree": 1, "disagree": 0}, "mean_difference": 1.14, "mean_absolute_difference_as_percent_of_the_mean_size": 335.3, "mean_absolute_difference_in_changes_between_members_as_percent_of_their_mean_size": 28.6}, "DD-PBE0 against r²SCAN": {"on_each_member's_sign": {"agree": 1, "disagree": 0, "too_close_to_tell": 1}, "on_each_pair's_order": {"agree": 0, "disagree": 0, "too_close_to_tell": 1}, "mean_difference": 1.63, "mean_absolute_difference_as_percent_of_the_mean_size": 480.9, "mean_absolute_difference_in_changes_between_members_as_percent_of_their_mean_size": 32.1}, "HISS against r²SCAN": {"on_each_member's_sign": {"agree": 1, "disagree": 0, "too_close_to_tell": 1}, "on_each_pair's_order": {"agree": 1, "disagree": 0}, "mean_difference": 1.54, "mean_absolute_difference_as_percent_of_the_mean_size": 452.9, "mean_absolute_difference_in_changes_between_members_as_percent_of_their_mean_size": 71.4}, "HSE06, relaxed against r²SCAN": {"on_each_member's_sign": {"agree": 1, "disagree": 0, "too_close_to_tell": 1}, "on_each_pair's_order": {"agree": 1, "disagree": 0}, "mean_difference": 1.16, "mean_absolute_difference_as_percent_of_the_mean_size": 339.7, "mean_absolute_difference_in_changes_between_members_as_percent_of_their_mean_size": 25.0}}}, {"quantity": "the mean over sites of the level (0/−1) over the valence edge, in eV", "methods_and_checks": ["Plane-wave PAW DFT in our DFT code, in periodic amorphous cells of about 72 metal atoms that a learned potential quenched and r²SCAN relaxed. r²SCAN found the structures, and the hybrids are single points there. DD-PBE0 has 1/ε∞ of exact exchange, and HISS is a double range-separated hybrid. Each site is an O that was chosen at random, apart from its cell's others. \"HSE06, relaxed\" is no single point, but has each structure converged again in HSE06. At each charge DFT relaxed starting structures about the site. Where a first round of those gave a form of the wanted sort, with an even number of electrons, a learned potential proposed more. The lowest form of that sort was taken, which needn't be the lowest in the cell. Where hops were searched, it then settled, step by step, into any lower minimum that it reaches with its charge kept, either over less than 0.2 eV or, if that minimum is no hop away, by a way no higher than its lowest hop. The film wasn't annealed about it. At −1 it's the ion N³⁻ at the chosen O's site, or within 2.5 Å of it. At 0 that N has one hole, and at +1 it's bonded to a neighbouring O, wherever the two then lie. A lone N with two holes, or one that is bonded to several O, wasn't searched. A single hole counts as trapped if two atoms have at least 0.45 of its spin in r²SCAN, by Hirshfeld's moments. r²SCAN tends to spread a hole, and to distort the film too little about it. It may find none where a hybrid would, and the hybrids' single points may bind one too weakly. That, or a missed form, would make the correlation energy U too low. A formation energy has the Fermi level at the same method's conduction edge, counts N from ½N₂ and O from ½O₂ at rest, and has Kumagai and Oba's correction for a charge's images. A level (q/q′) is the Fermi level at which those charges' lowest forms tie. Unless they say otherwise, levels are counted from the same method's conduction edge in the perfect cell, with its atoms at rest, so a positive one is in the band. The valence edge is that cell's highest filled level, and a level under it means that the holes would rather be in the band. Two charges' forms may lie at different places, and what is calculated from both then includes the energy of that move. A site that has no such form, as one that traps nothing, has no value. Two sites that lead to one form count once. The methods share their sites, so they can agree on a difference that is only the sites' scatter. At 30 sites of ten such defects in three compositions, r²SCAN's search was repeated with up to twice the starts and other random shakes. Of their 55 forms, 51 kept their energy within 0.05 eV. The other four differed by 0.3 to 0.5 eV (20 to 35% of r²SCAN's mean gap), two each way, so a search can miss a lower form. In cells four times as large, relaxed again in r²SCAN at the lower cutoff and with no new search, 55 formation energies moved by 0.13 eV, and 39 levels by 0.12 (root mean squares; both about 9% of that gap). Those of charged added O, of two holes and of two trapped electrons moved by up to 0.5. At the same structures, 16 r²SCAN levels differed in VASP by 0.04 eV, and 47 formation energies by 0.08 (root mean squares; 3 and 6% of that gap). From each method's conduction edge, 27 two-electron levels of added O, and of N, F or Cl in an O's place, lay on average 0.60 eV higher in r²SCAN than in the RPA with G₀W₀'s edge, and 0.42 higher in HSE06 (20 and 14% of G₀W₀'s gap). DD-PBE0's and HISS's differed from the RPA's by 2 and 4% of it (root mean squares). No energy or level of this defect in an amorphous film was compared with a measurement, so those and their trends with composition are unchecked. In crystals, the enthalpies of making Zn₃N₂, GaN and InN from their metals' oxides and N₂, with O₂ given off, were compared with measured ones, at 298 K and with r²SCAN's harmonic modes. HSE06's were 8% too low (0.39 eV for each N; a root mean square), which misses our bar of 0.2 eV, DD-PBE0's 8%, r²SCAN's 6% and HISS's 3%. HSE06's changes between metals were off by 22% of the measured changes, within our bar of 50%. In crystalline ZnO, the (0/−1) level's depth under the conduction edge was compared with a measured optical threshold. HSE06's was 45% too shallow (0.95 eV), which misses our bar of 0.3 eV, r²SCAN's 72%, DD-PBE0's 30% and HISS's 27%, though a threshold can overstate a level's depth. There HSE06 puts most of the neutral form's hole on N, as is observed. The level's change between oxides is unchecked. HSE06's gap of amorphous InGaZnO₄ is 21% under measured ones, and DD-PBE0's and HISS's are 8 to 9% over."], "members": [{"member": "In:Ga:Zn = 1:0:5, cooled at 30 K/ps", "note": "Over 10 of 12 sites, with a standard error of about 0.05.", "r²SCAN": 0.65, "HSE06": 1.35, "DD-PBE0": 1.75, "HISS": 1.9, "HSE06, relaxed": 1.37}, {"member": "In:Ga:Zn = 0:1:5, cooled at 30 K/ps", "note": "Over 14 of 14 sites, with a standard error of about 0.09.", "r²SCAN": 0.78, "HSE06": 1.58, "DD-PBE0": 2.23, "HISS": 2.24, "HSE06, relaxed": 1.6}], "agreement": {"margin": 0.13, "all methods": {"on_each_member's_sign": {"agree": 2, "disagree": 0}, "on_each_pair's_order": {"agree": 0, "disagree": 0, "too_close_to_tell": 1}}, "HSE06 against r²SCAN": {"on_each_member's_sign": {"agree": 2, "disagree": 0}, "on_each_pair's_order": {"agree": 0, "disagree": 0, "too_close_to_tell": 1}, "mean_difference": 0.75, "mean_absolute_difference_as_percent_of_the_mean_size": 104.9, "mean_absolute_difference_in_changes_between_members_as_percent_of_their_mean_size": null}, "DD-PBE0 against r²SCAN": {"on_each_member's_sign": {"agree": 2, "disagree": 0}, "on_each_pair's_order": {"agree": 0, "disagree": 0, "too_close_to_tell": 1}, "mean_difference": 1.27, "mean_absolute_difference_as_percent_of_the_mean_size": 178.3, "mean_absolute_difference_in_changes_between_members_as_percent_of_their_mean_size": null}, "HISS against r²SCAN": {"on_each_member's_sign": {"agree": 2, "disagree": 0}, "on_each_pair's_order": {"agree": 0, "disagree": 0, "too_close_to_tell": 1}, "mean_difference": 1.35, "mean_absolute_difference_as_percent_of_the_mean_size": 189.5, "mean_absolute_difference_in_changes_between_members_as_percent_of_their_mean_size": null}, "HSE06, relaxed against r²SCAN": {"on_each_member's_sign": {"agree": 2, "disagree": 0}, "on_each_pair's_order": {"agree": 0, "disagree": 0, "too_close_to_tell": 1}, "mean_difference": 0.77, "mean_absolute_difference_as_percent_of_the_mean_size": 107.7, "mean_absolute_difference_in_changes_between_members_as_percent_of_their_mean_size": null}}}, {"quantity": "the mean over sites of the correlation energy U, which is the second electron's level less the first's, in eV", "methods_and_checks": ["Plane-wave PAW DFT in our DFT code, in periodic amorphous cells of about 72 metal atoms that a learned potential quenched and r²SCAN relaxed. r²SCAN found the structures, and the hybrids are single points there. DD-PBE0 has 1/ε∞ of exact exchange, and HISS is a double range-separated hybrid. Each site is an O that was chosen at random, apart from its cell's others. \"HSE06, relaxed\" is no single point, but has each structure converged again in HSE06. At each charge DFT relaxed starting structures about the site. Where a first round of those gave a form of the wanted sort, with an even number of electrons, a learned potential proposed more. The lowest form of that sort was taken, which needn't be the lowest in the cell. Where hops were searched, it then settled, step by step, into any lower minimum that it reaches with its charge kept, either over less than 0.2 eV or, if that minimum is no hop away, by a way no higher than its lowest hop. The film wasn't annealed about it. At −1 it's the ion N³⁻ at the chosen O's site, or within 2.5 Å of it. At 0 that N has one hole, and at +1 it's bonded to a neighbouring O, wherever the two then lie. A lone N with two holes, or one that is bonded to several O, wasn't searched. A single hole counts as trapped if two atoms have at least 0.45 of its spin in r²SCAN, by Hirshfeld's moments. r²SCAN tends to spread a hole, and to distort the film too little about it. It may find none where a hybrid would, and the hybrids' single points may bind one too weakly. That, or a missed form, would make the correlation energy U too low. A formation energy has the Fermi level at the same method's conduction edge, counts N from ½N₂ and O from ½O₂ at rest, and has Kumagai and Oba's correction for a charge's images. A level (q/q′) is the Fermi level at which those charges' lowest forms tie. Unless they say otherwise, levels are counted from the same method's conduction edge in the perfect cell, with its atoms at rest, so a positive one is in the band. The valence edge is that cell's highest filled level, and a level under it means that the holes would rather be in the band. Two charges' forms may lie at different places, and what is calculated from both then includes the energy of that move. A site that has no such form, as one that traps nothing, has no value. Two sites that lead to one form count once. The methods share their sites, so they can agree on a difference that is only the sites' scatter. At 30 sites of ten such defects in three compositions, r²SCAN's search was repeated with up to twice the starts and other random shakes. Of their 55 forms, 51 kept their energy within 0.05 eV. The other four differed by 0.3 to 0.5 eV (20 to 35% of r²SCAN's mean gap), two each way, so a search can miss a lower form. In cells four times as large, relaxed again in r²SCAN at the lower cutoff and with no new search, 55 formation energies moved by 0.13 eV, and 39 levels by 0.12 (root mean squares; both about 9% of that gap). Those of charged added O, of two holes and of two trapped electrons moved by up to 0.5. At the same structures, 16 r²SCAN levels differed in VASP by 0.04 eV, and 47 formation energies by 0.08 (root mean squares; 3 and 6% of that gap). From each method's conduction edge, 27 two-electron levels of added O, and of N, F or Cl in an O's place, lay on average 0.60 eV higher in r²SCAN than in the RPA with G₀W₀'s edge, and 0.42 higher in HSE06 (20 and 14% of G₀W₀'s gap). DD-PBE0's and HISS's differed from the RPA's by 2 and 4% of it (root mean squares). No energy or level of this defect in an amorphous film was compared with a measurement, so those and their trends with composition are unchecked. In crystals, the enthalpies of making Zn₃N₂, GaN and InN from their metals' oxides and N₂, with O₂ given off, were compared with measured ones, at 298 K and with r²SCAN's harmonic modes. HSE06's were 8% too low (0.39 eV for each N; a root mean square), which misses our bar of 0.2 eV, DD-PBE0's 8%, r²SCAN's 6% and HISS's 3%. HSE06's changes between metals were off by 22% of the measured changes, within our bar of 50%. In crystalline ZnO, the (0/−1) level's depth under the conduction edge was compared with a measured optical threshold. HSE06's was 45% too shallow (0.95 eV), which misses our bar of 0.3 eV, r²SCAN's 72%, DD-PBE0's 30% and HISS's 27%, though a threshold can overstate a level's depth. There HSE06 puts most of the neutral form's hole on N, as is observed. The level's change between oxides is unchecked. HSE06's gap of amorphous InGaZnO₄ is 21% under measured ones, and DD-PBE0's and HISS's are 8 to 9% over."], "members": [{"member": "In:Ga:Zn = 1:0:5, cooled at 30 K/ps", "note": "Over 10 of 12 sites, with a standard error of about 0.11.", "r²SCAN": 0.17, "HSE06": -0.31, "DD-PBE0": -0.31, "HISS": -0.22, "HSE06, relaxed": -0.3}, {"member": "In:Ga:Zn = 0:1:5, cooled at 30 K/ps", "note": "Over 14 of 14 sites, with a standard error of about 0.15.", "r²SCAN": 0.58, "HSE06": 0.28, "DD-PBE0": 0.35, "HISS": 0.6, "HSE06, relaxed": 0.28}], "agreement": {"margin": 0.21, "all methods": {"on_each_member's_sign": {"agree": 1, "disagree": 0, "too_close_to_tell": 1}, "on_each_pair's_order": {"agree": 1, "disagree": 0}}, "HSE06 against r²SCAN": {"on_each_member's_sign": {"agree": 1, "disagree": 0, "too_close_to_tell": 1}, "on_each_pair's_order": {"agree": 1, "disagree": 0}, "mean_difference": -0.39, "mean_absolute_difference_as_percent_of_the_mean_size": 104.0, "mean_absolute_difference_in_changes_between_members_as_percent_of_their_mean_size": 43.9}, "DD-PBE0 against r²SCAN": {"on_each_member's_sign": {"agree": 1, "disagree": 0, "too_close_to_tell": 1}, "on_each_pair's_order": {"agree": 1, "disagree": 0}, "mean_difference": -0.355, "mean_absolute_difference_as_percent_of_the_mean_size": 94.7, "mean_absolute_difference_in_changes_between_members_as_percent_of_their_mean_size": 61.0}, "HISS against r²SCAN": {"on_each_member's_sign": {"agree": 1, "disagree": 0, "too_close_to_tell": 1}, "on_each_pair's_order": {"agree": 1, "disagree": 0}, "mean_difference": -0.185, "mean_absolute_difference_as_percent_of_the_mean_size": 54.7, "mean_absolute_difference_in_changes_between_members_as_percent_of_their_mean_size": 100.0}, "HSE06, relaxed against r²SCAN": {"on_each_member's_sign": {"agree": 1, "disagree": 0, "too_close_to_tell": 1}, "on_each_pair's_order": {"agree": 1, "disagree": 0}, "mean_difference": -0.385, "mean_absolute_difference_as_percent_of_the_mean_size": 102.7, "mean_absolute_difference_in_changes_between_members_as_percent_of_their_mean_size": 41.5}}}, {"quantity": "the mean over sites of the formation energy at charge +1, in eV", "methods_and_checks": ["Plane-wave PAW DFT in our DFT code, in periodic amorphous cells of about 72 metal atoms that a learned potential quenched and r²SCAN relaxed. r²SCAN found the structures, and the hybrids are single points there. DD-PBE0 has 1/ε∞ of exact exchange, and HISS is a double range-separated hybrid. Each site is an O that was chosen at random, apart from its cell's others. \"HSE06, relaxed\" is no single point, but has each structure converged again in HSE06. At each charge DFT relaxed starting structures about the site. Where a first round of those gave a form of the wanted sort, with an even number of electrons, a learned potential proposed more. The lowest form of that sort was taken, which needn't be the lowest in the cell. Where hops were searched, it then settled, step by step, into any lower minimum that it reaches with its charge kept, either over less than 0.2 eV or, if that minimum is no hop away, by a way no higher than its lowest hop. The film wasn't annealed about it. At −1 it's the ion N³⁻ at the chosen O's site, or within 2.5 Å of it. At 0 that N has one hole, and at +1 it's bonded to a neighbouring O, wherever the two then lie. A lone N with two holes, or one that is bonded to several O, wasn't searched. A single hole counts as trapped if two atoms have at least 0.45 of its spin in r²SCAN, by Hirshfeld's moments. r²SCAN tends to spread a hole, and to distort the film too little about it. It may find none where a hybrid would, and the hybrids' single points may bind one too weakly. That, or a missed form, would make the correlation energy U too low. A formation energy has the Fermi level at the same method's conduction edge, counts N from ½N₂ and O from ½O₂ at rest, and has Kumagai and Oba's correction for a charge's images. A level (q/q′) is the Fermi level at which those charges' lowest forms tie. Unless they say otherwise, levels are counted from the same method's conduction edge in the perfect cell, with its atoms at rest, so a positive one is in the band. The valence edge is that cell's highest filled level, and a level under it means that the holes would rather be in the band. Two charges' forms may lie at different places, and what is calculated from both then includes the energy of that move. A site that has no such form, as one that traps nothing, has no value. Two sites that lead to one form count once. The methods share their sites, so they can agree on a difference that is only the sites' scatter. At 30 sites of ten such defects in three compositions, r²SCAN's search was repeated with up to twice the starts and other random shakes. Of their 55 forms, 51 kept their energy within 0.05 eV. The other four differed by 0.3 to 0.5 eV (20 to 35% of r²SCAN's mean gap), two each way, so a search can miss a lower form. In cells four times as large, relaxed again in r²SCAN at the lower cutoff and with no new search, 55 formation energies moved by 0.13 eV, and 39 levels by 0.12 (root mean squares; both about 9% of that gap). Those of charged added O, of two holes and of two trapped electrons moved by up to 0.5. At the same structures, 16 r²SCAN levels differed in VASP by 0.04 eV, and 47 formation energies by 0.08 (root mean squares; 3 and 6% of that gap). From each method's conduction edge, 27 two-electron levels of added O, and of N, F or Cl in an O's place, lay on average 0.60 eV higher in r²SCAN than in the RPA with G₀W₀'s edge, and 0.42 higher in HSE06 (20 and 14% of G₀W₀'s gap). DD-PBE0's and HISS's differed from the RPA's by 2 and 4% of it (root mean squares). No energy or level of this defect in an amorphous film was compared with a measurement, so those and their trends with composition are unchecked. In crystals, the enthalpies of making Zn₃N₂, GaN and InN from their metals' oxides and N₂, with O₂ given off, were compared with measured ones, at 298 K and with r²SCAN's harmonic modes. HSE06's were 8% too low (0.39 eV for each N; a root mean square), which misses our bar of 0.2 eV, DD-PBE0's 8%, r²SCAN's 6% and HISS's 3%. HSE06's changes between metals were off by 22% of the measured changes, within our bar of 50%. In crystalline ZnO, the (0/−1) level's depth under the conduction edge was compared with a measured optical threshold. HSE06's was 45% too shallow (0.95 eV), which misses our bar of 0.3 eV, r²SCAN's 72%, DD-PBE0's 30% and HISS's 27%, though a threshold can overstate a level's depth. There HSE06 puts most of the neutral form's hole on N, as is observed. The level's change between oxides is unchecked. HSE06's gap of amorphous InGaZnO₄ is 21% under measured ones, and DD-PBE0's and HISS's are 8 to 9% over."], "members": [{"member": "In:Ga:Zn = 1:0:5, cooled at 30 K/ps", "note": "Over 12 of 12 sites, with a standard error of about 0.12.", "r²SCAN": 5.07, "HSE06": 5.23, "DD-PBE0": 5.56, "HISS": 5.82, "HSE06, relaxed": 5.23}, {"member": "In:Ga:Zn = 0:1:5, cooled at 30 K/ps", "note": "Over 14 of 14 sites, with a standard error of about 0.17.", "r²SCAN": 5.54, "HSE06": 5.81, "DD-PBE0": 6.33, "HISS": 6.46, "HSE06, relaxed": 5.81}], "agreement": {"margin": 0.24, "all methods": {"on_each_member's_sign": {"agree": 2, "disagree": 0}, "on_each_pair's_order": {"agree": 1, "disagree": 0}}, "HSE06 against r²SCAN": {"on_each_member's_sign": {"agree": 2, "disagree": 0}, "on_each_pair's_order": {"agree": 1, "disagree": 0}, "mean_difference": 0.215, "mean_absolute_difference_as_percent_of_the_mean_size": 4.1, "mean_absolute_difference_in_changes_between_members_as_percent_of_their_mean_size": 23.4}, "DD-PBE0 against r²SCAN": {"on_each_member's_sign": {"agree": 2, "disagree": 0}, "on_each_pair's_order": {"agree": 1, "disagree": 0}, "mean_difference": 0.64, "mean_absolute_difference_as_percent_of_the_mean_size": 12.1, "mean_absolute_difference_in_changes_between_members_as_percent_of_their_mean_size": 63.8}, "HISS against r²SCAN": {"on_each_member's_sign": {"agree": 2, "disagree": 0}, "on_each_pair's_order": {"agree": 1, "disagree": 0}, "mean_difference": 0.835, "mean_absolute_difference_as_percent_of_the_mean_size": 15.7, "mean_absolute_difference_in_changes_between_members_as_percent_of_their_mean_size": 36.2}, "HSE06, relaxed against r²SCAN": {"on_each_member's_sign": {"agree": 2, "disagree": 0}, "on_each_pair's_order": {"agree": 1, "disagree": 0}, "mean_difference": 0.215, "mean_absolute_difference_as_percent_of_the_mean_size": 4.1, "mean_absolute_difference_in_changes_between_members_as_percent_of_their_mean_size": 23.4}}}, {"quantity": "the mean over sites of the formation energy at charge 0, in eV", "methods_and_checks": ["Plane-wave PAW DFT in our DFT code, in periodic amorphous cells of about 72 metal atoms that a learned potential quenched and r²SCAN relaxed. r²SCAN found the structures, and the hybrids are single points there. DD-PBE0 has 1/ε∞ of exact exchange, and HISS is a double range-separated hybrid. Each site is an O that was chosen at random, apart from its cell's others. \"HSE06, relaxed\" is no single point, but has each structure converged again in HSE06. At each charge DFT relaxed starting structures about the site. Where a first round of those gave a form of the wanted sort, with an even number of electrons, a learned potential proposed more. The lowest form of that sort was taken, which needn't be the lowest in the cell. Where hops were searched, it then settled, step by step, into any lower minimum that it reaches with its charge kept, either over less than 0.2 eV or, if that minimum is no hop away, by a way no higher than its lowest hop. The film wasn't annealed about it. At −1 it's the ion N³⁻ at the chosen O's site, or within 2.5 Å of it. At 0 that N has one hole, and at +1 it's bonded to a neighbouring O, wherever the two then lie. A lone N with two holes, or one that is bonded to several O, wasn't searched. A single hole counts as trapped if two atoms have at least 0.45 of its spin in r²SCAN, by Hirshfeld's moments. r²SCAN tends to spread a hole, and to distort the film too little about it. It may find none where a hybrid would, and the hybrids' single points may bind one too weakly. That, or a missed form, would make the correlation energy U too low. A formation energy has the Fermi level at the same method's conduction edge, counts N from ½N₂ and O from ½O₂ at rest, and has Kumagai and Oba's correction for a charge's images. A level (q/q′) is the Fermi level at which those charges' lowest forms tie. Unless they say otherwise, levels are counted from the same method's conduction edge in the perfect cell, with its atoms at rest, so a positive one is in the band. The valence edge is that cell's highest filled level, and a level under it means that the holes would rather be in the band. Two charges' forms may lie at different places, and what is calculated from both then includes the energy of that move. A site that has no such form, as one that traps nothing, has no value. Two sites that lead to one form count once. The methods share their sites, so they can agree on a difference that is only the sites' scatter. At 30 sites of ten such defects in three compositions, r²SCAN's search was repeated with up to twice the starts and other random shakes. Of their 55 forms, 51 kept their energy within 0.05 eV. The other four differed by 0.3 to 0.5 eV (20 to 35% of r²SCAN's mean gap), two each way, so a search can miss a lower form. In cells four times as large, relaxed again in r²SCAN at the lower cutoff and with no new search, 55 formation energies moved by 0.13 eV, and 39 levels by 0.12 (root mean squares; both about 9% of that gap). Those of charged added O, of two holes and of two trapped electrons moved by up to 0.5. At the same structures, 16 r²SCAN levels differed in VASP by 0.04 eV, and 47 formation energies by 0.08 (root mean squares; 3 and 6% of that gap). From each method's conduction edge, 27 two-electron levels of added O, and of N, F or Cl in an O's place, lay on average 0.60 eV higher in r²SCAN than in the RPA with G₀W₀'s edge, and 0.42 higher in HSE06 (20 and 14% of G₀W₀'s gap). DD-PBE0's and HISS's differed from the RPA's by 2 and 4% of it (root mean squares). No energy or level of this defect in an amorphous film was compared with a measurement, so those and their trends with composition are unchecked. In crystals, the enthalpies of making Zn₃N₂, GaN and InN from their metals' oxides and N₂, with O₂ given off, were compared with measured ones, at 298 K and with r²SCAN's harmonic modes. HSE06's were 8% too low (0.39 eV for each N; a root mean square), which misses our bar of 0.2 eV, DD-PBE0's 8%, r²SCAN's 6% and HISS's 3%. HSE06's changes between metals were off by 22% of the measured changes, within our bar of 50%. In crystalline ZnO, the (0/−1) level's depth under the conduction edge was compared with a measured optical threshold. HSE06's was 45% too shallow (0.95 eV), which misses our bar of 0.3 eV, r²SCAN's 72%, DD-PBE0's 30% and HISS's 27%, though a threshold can overstate a level's depth. There HSE06 puts most of the neutral form's hole on N, as is observed. The level's change between oxides is unchecked. HSE06's gap of amorphous InGaZnO₄ is 21% under measured ones, and DD-PBE0's and HISS's are 8 to 9% over."], "members": [{"member": "In:Ga:Zn = 1:0:5, cooled at 30 K/ps", "note": "Over 10 of 12 sites, with a standard error of about 0.04.", "r²SCAN": 4.53, "HSE06": 4.74, "DD-PBE0": 4.75, "HISS": 4.89, "HSE06, relaxed": 4.72}, {"member": "In:Ga:Zn = 0:1:5, cooled at 30 K/ps", "note": "Over 14 of 14 sites, with a standard error of about 0.05.", "r²SCAN": 4.42, "HSE06": 4.58, "DD-PBE0": 4.6, "HISS": 4.68, "HSE06, relaxed": 4.57}], "agreement": {"margin": 0.07, "all methods": {"on_each_member's_sign": {"agree": 2, "disagree": 0}, "on_each_pair's_order": {"agree": 1, "disagree": 0}}, "HSE06 against r²SCAN": {"on_each_member's_sign": {"agree": 2, "disagree": 0}, "on_each_pair's_order": {"agree": 1, "disagree": 0}, "mean_difference": 0.185, "mean_absolute_difference_as_percent_of_the_mean_size": 4.1, "mean_absolute_difference_in_changes_between_members_as_percent_of_their_mean_size": 45.5}, "DD-PBE0 against r²SCAN": {"on_each_member's_sign": {"agree": 2, "disagree": 0}, "on_each_pair's_order": {"agree": 1, "disagree": 0}, "mean_difference": 0.2, "mean_absolute_difference_as_percent_of_the_mean_size": 4.5, "mean_absolute_difference_in_changes_between_members_as_percent_of_their_mean_size": 36.4}, "HISS against r²SCAN": {"on_each_member's_sign": {"agree": 2, "disagree": 0}, "on_each_pair's_order": {"agree": 1, "disagree": 0}, "mean_difference": 0.31, "mean_absolute_difference_as_percent_of_the_mean_size": 6.9, "mean_absolute_difference_in_changes_between_members_as_percent_of_their_mean_size": 90.9}, "HSE06, relaxed against r²SCAN": {"on_each_member's_sign": {"agree": 2, "disagree": 0}, "on_each_pair's_order": {"agree": 1, "disagree": 0}, "mean_difference": 0.17, "mean_absolute_difference_as_percent_of_the_mean_size": 3.8, "mean_absolute_difference_in_changes_between_members_as_percent_of_their_mean_size": 36.4}}}, {"quantity": "the mean over sites of the formation energy at charge −1, in eV", "methods_and_checks": ["Plane-wave PAW DFT in our DFT code, in periodic amorphous cells of about 72 metal atoms that a learned potential quenched and r²SCAN relaxed. r²SCAN found the structures, and the hybrids are single points there. DD-PBE0 has 1/ε∞ of exact exchange, and HISS is a double range-separated hybrid. Each site is an O that was chosen at random, apart from its cell's others. \"HSE06, relaxed\" is no single point, but has each structure converged again in HSE06. At each charge DFT relaxed starting structures about the site. Where a first round of those gave a form of the wanted sort, with an even number of electrons, a learned potential proposed more. The lowest form of that sort was taken, which needn't be the lowest in the cell. Where hops were searched, it then settled, step by step, into any lower minimum that it reaches with its charge kept, either over less than 0.2 eV or, if that minimum is no hop away, by a way no higher than its lowest hop. The film wasn't annealed about it. At −1 it's the ion N³⁻ at the chosen O's site, or within 2.5 Å of it. At 0 that N has one hole, and at +1 it's bonded to a neighbouring O, wherever the two then lie. A lone N with two holes, or one that is bonded to several O, wasn't searched. A single hole counts as trapped if two atoms have at least 0.45 of its spin in r²SCAN, by Hirshfeld's moments. r²SCAN tends to spread a hole, and to distort the film too little about it. It may find none where a hybrid would, and the hybrids' single points may bind one too weakly. That, or a missed form, would make the correlation energy U too low. A formation energy has the Fermi level at the same method's conduction edge, counts N from ½N₂ and O from ½O₂ at rest, and has Kumagai and Oba's correction for a charge's images. A level (q/q′) is the Fermi level at which those charges' lowest forms tie. Unless they say otherwise, levels are counted from the same method's conduction edge in the perfect cell, with its atoms at rest, so a positive one is in the band. The valence edge is that cell's highest filled level, and a level under it means that the holes would rather be in the band. Two charges' forms may lie at different places, and what is calculated from both then includes the energy of that move. A site that has no such form, as one that traps nothing, has no value. Two sites that lead to one form count once. The methods share their sites, so they can agree on a difference that is only the sites' scatter. At 30 sites of ten such defects in three compositions, r²SCAN's search was repeated with up to twice the starts and other random shakes. Of their 55 forms, 51 kept their energy within 0.05 eV. The other four differed by 0.3 to 0.5 eV (20 to 35% of r²SCAN's mean gap), two each way, so a search can miss a lower form. In cells four times as large, relaxed again in r²SCAN at the lower cutoff and with no new search, 55 formation energies moved by 0.13 eV, and 39 levels by 0.12 (root mean squares; both about 9% of that gap). Those of charged added O, of two holes and of two trapped electrons moved by up to 0.5. At the same structures, 16 r²SCAN levels differed in VASP by 0.04 eV, and 47 formation energies by 0.08 (root mean squares; 3 and 6% of that gap). From each method's conduction edge, 27 two-electron levels of added O, and of N, F or Cl in an O's place, lay on average 0.60 eV higher in r²SCAN than in the RPA with G₀W₀'s edge, and 0.42 higher in HSE06 (20 and 14% of G₀W₀'s gap). DD-PBE0's and HISS's differed from the RPA's by 2 and 4% of it (root mean squares). No energy or level of this defect in an amorphous film was compared with a measurement, so those and their trends with composition are unchecked. In crystals, the enthalpies of making Zn₃N₂, GaN and InN from their metals' oxides and N₂, with O₂ given off, were compared with measured ones, at 298 K and with r²SCAN's harmonic modes. HSE06's were 8% too low (0.39 eV for each N; a root mean square), which misses our bar of 0.2 eV, DD-PBE0's 8%, r²SCAN's 6% and HISS's 3%. HSE06's changes between metals were off by 22% of the measured changes, within our bar of 50%. In crystalline ZnO, the (0/−1) level's depth under the conduction edge was compared with a measured optical threshold. HSE06's was 45% too shallow (0.95 eV), which misses our bar of 0.3 eV, r²SCAN's 72%, DD-PBE0's 30% and HISS's 27%, though a threshold can overstate a level's depth. There HSE06 puts most of the neutral form's hole on N, as is observed. The level's change between oxides is unchecked. HSE06's gap of amorphous InGaZnO₄ is 21% under measured ones, and DD-PBE0's and HISS's are 8 to 9% over."], "members": [{"member": "In:Ga:Zn = 1:0:5, cooled at 30 K/ps", "note": "Over 12 of 12 sites, with a standard error of about 0.06.", "r²SCAN": 4.26, "HSE06": 4.06, "DD-PBE0": 3.76, "HISS": 3.9, "HSE06, relaxed": 4.03}, {"member": "In:Ga:Zn = 0:1:5, cooled at 30 K/ps", "note": "Over 14 of 14 sites, with a standard error of about 0.08.", "r²SCAN": 3.87, "HSE06": 3.64, "DD-PBE0": 3.23, "HISS": 3.49, "HSE06, relaxed": 3.62}], "agreement": {"margin": 0.11, "all methods": {"on_each_member's_sign": {"agree": 2, "disagree": 0}, "on_each_pair's_order": {"agree": 1, "disagree": 0}}, "HSE06 against r²SCAN": {"on_each_member's_sign": {"agree": 2, "disagree": 0}, "on_each_pair's_order": {"agree": 1, "disagree": 0}, "mean_difference": -0.215, "mean_absolute_difference_as_percent_of_the_mean_size": 5.3, "mean_absolute_difference_in_changes_between_members_as_percent_of_their_mean_size": 7.7}, "DD-PBE0 against r²SCAN": {"on_each_member's_sign": {"agree": 2, "disagree": 0}, "on_each_pair's_order": {"agree": 1, "disagree": 0}, "mean_difference": -0.57, "mean_absolute_difference_as_percent_of_the_mean_size": 14.0, "mean_absolute_difference_in_changes_between_members_as_percent_of_their_mean_size": 35.9}, "HISS against r²SCAN": {"on_each_member's_sign": {"agree": 2, "disagree": 0}, "on_each_pair's_order": {"agree": 1, "disagree": 0}, "mean_difference": -0.37, "mean_absolute_difference_as_percent_of_the_mean_size": 9.1, "mean_absolute_difference_in_changes_between_members_as_percent_of_their_mean_size": 5.1}, "HSE06, relaxed against r²SCAN": {"on_each_member's_sign": {"agree": 2, "disagree": 0}, "on_each_pair's_order": {"agree": 1, "disagree": 0}, "mean_difference": -0.24, "mean_absolute_difference_as_percent_of_the_mean_size": 5.9, "mean_absolute_difference_in_changes_between_members_as_percent_of_their_mean_size": 5.1}}}, {"quantity": "the mean over sites of the energy of filling the same site's vacancy from ½N₂, from charge 0 to −1, with electrons at the conduction edge, in eV", "methods_and_checks": ["Plane-wave PAW DFT in our DFT code, in periodic amorphous cells of about 72 metal atoms that a learned potential quenched and r²SCAN relaxed. r²SCAN found the structures, and the hybrids are single points there. DD-PBE0 has 1/ε∞ of exact exchange, and HISS is a double range-separated hybrid. Each site is an O that was chosen at random, apart from its cell's others. \"HSE06, relaxed\" is no single point, but has each structure converged again in HSE06. At each charge DFT relaxed starting structures about the site. Where a first round of those gave a form of the wanted sort, with an even number of electrons, a learned potential proposed more. The lowest form of that sort was taken, which needn't be the lowest in the cell. Where hops were searched, it then settled, step by step, into any lower minimum that it reaches with its charge kept, either over less than 0.2 eV or, if that minimum is no hop away, by a way no higher than its lowest hop. The film wasn't annealed about it. At −1 it's the ion N³⁻ at the chosen O's site, or within 2.5 Å of it. At 0 that N has one hole, and at +1 it's bonded to a neighbouring O, wherever the two then lie. A lone N with two holes, or one that is bonded to several O, wasn't searched. A single hole counts as trapped if two atoms have at least 0.45 of its spin in r²SCAN, by Hirshfeld's moments. r²SCAN tends to spread a hole, and to distort the film too little about it. It may find none where a hybrid would, and the hybrids' single points may bind one too weakly. That, or a missed form, would make the correlation energy U too low. A formation energy has the Fermi level at the same method's conduction edge, counts N from ½N₂ and O from ½O₂ at rest, and has Kumagai and Oba's correction for a charge's images. A level (q/q′) is the Fermi level at which those charges' lowest forms tie. Unless they say otherwise, levels are counted from the same method's conduction edge in the perfect cell, with its atoms at rest, so a positive one is in the band. The valence edge is that cell's highest filled level, and a level under it means that the holes would rather be in the band. Two charges' forms may lie at different places, and what is calculated from both then includes the energy of that move. A site that has no such form, as one that traps nothing, has no value. Two sites that lead to one form count once. The methods share their sites, so they can agree on a difference that is only the sites' scatter. At 30 sites of ten such defects in three compositions, r²SCAN's search was repeated with up to twice the starts and other random shakes. Of their 55 forms, 51 kept their energy within 0.05 eV. The other four differed by 0.3 to 0.5 eV (20 to 35% of r²SCAN's mean gap), two each way, so a search can miss a lower form. In cells four times as large, relaxed again in r²SCAN at the lower cutoff and with no new search, 55 formation energies moved by 0.13 eV, and 39 levels by 0.12 (root mean squares; both about 9% of that gap). Those of charged added O, of two holes and of two trapped electrons moved by up to 0.5. At the same structures, 16 r²SCAN levels differed in VASP by 0.04 eV, and 47 formation energies by 0.08 (root mean squares; 3 and 6% of that gap). From each method's conduction edge, 27 two-electron levels of added O, and of N, F or Cl in an O's place, lay on average 0.60 eV higher in r²SCAN than in the RPA with G₀W₀'s edge, and 0.42 higher in HSE06 (20 and 14% of G₀W₀'s gap). DD-PBE0's and HISS's differed from the RPA's by 2 and 4% of it (root mean squares). No energy or level of this defect in an amorphous film was compared with a measurement, so those and their trends with composition are unchecked. In crystals, the enthalpies of making Zn₃N₂, GaN and InN from their metals' oxides and N₂, with O₂ given off, were compared with measured ones, at 298 K and with r²SCAN's harmonic modes. HSE06's were 8% too low (0.39 eV for each N; a root mean square), which misses our bar of 0.2 eV, DD-PBE0's 8%, r²SCAN's 6% and HISS's 3%. HSE06's changes between metals were off by 22% of the measured changes, within our bar of 50%. In crystalline ZnO, the (0/−1) level's depth under the conduction edge was compared with a measured optical threshold. HSE06's was 45% too shallow (0.95 eV), which misses our bar of 0.3 eV, r²SCAN's 72%, DD-PBE0's 30% and HISS's 27%, though a threshold can overstate a level's depth. There HSE06 puts most of the neutral form's hole on N, as is observed. The level's change between oxides is unchecked. HSE06's gap of amorphous InGaZnO₄ is 21% under measured ones, and DD-PBE0's and HISS's are 8 to 9% over."], "members": [{"member": "In:Ga:Zn = 1:0:5, cooled at 30 K/ps", "note": "Over 9 of 12 sites, with a standard error of about 0.13. Those that have it needn't be typical.", "r²SCAN": 0.63, "HSE06": 0.64, "DD-PBE0": 0.32, "HISS": 0.04, "HSE06, relaxed": 0.62}, {"member": "In:Ga:Zn = 0:1:5, cooled at 30 K/ps", "note": "Over 13 of 14 sites, with a standard error of about 0.13.", "r²SCAN": 0.34, "HSE06": 0.24, "DD-PBE0": -0.25, "HISS": -0.34, "HSE06, relaxed": 0.23}], "agreement": {"margin": 0.19, "all methods": {"on_each_member's_sign": {"agree": 0, "disagree": 1, "too_close_to_tell": 1}, "on_each_pair's_order": {"agree": 1, "disagree": 0}}, "HSE06 against r²SCAN": {"on_each_member's_sign": {"agree": 2, "disagree": 0}, "on_each_pair's_order": {"agree": 1, "disagree": 0}, "mean_difference": -0.045, "mean_absolute_difference_as_percent_of_the_mean_size": 11.3, "mean_absolute_difference_in_changes_between_members_as_percent_of_their_mean_size": 37.9}, "DD-PBE0 against r²SCAN": {"on_each_member's_sign": {"agree": 1, "disagree": 1}, "on_each_pair's_order": {"agree": 1, "disagree": 0}, "mean_difference": -0.45, "mean_absolute_difference_as_percent_of_the_mean_size": 92.8, "mean_absolute_difference_in_changes_between_members_as_percent_of_their_mean_size": 96.6}, "HISS against r²SCAN": {"on_each_member's_sign": {"agree": 0, "disagree": 1, "too_close_to_tell": 1}, "on_each_pair's_order": {"agree": 1, "disagree": 0}, "mean_difference": -0.635, "mean_absolute_difference_as_percent_of_the_mean_size": 130.9, "mean_absolute_difference_in_changes_between_members_as_percent_of_their_mean_size": 31.0}, "HSE06, relaxed against r²SCAN": {"on_each_member's_sign": {"agree": 2, "disagree": 0}, "on_each_pair's_order": {"agree": 1, "disagree": 0}, "mean_difference": -0.06, "mean_absolute_difference_as_percent_of_the_mean_size": 12.4, "mean_absolute_difference_in_changes_between_members_as_percent_of_their_mean_size": 34.5}}}, {"quantity": "the mean over sites of the energy of filling the same site's vacancy from ½N₂, from charge +2 to −1, with electrons at the conduction edge, in eV", "methods_and_checks": ["Plane-wave PAW DFT in our DFT code, in periodic amorphous cells of about 72 metal atoms that a learned potential quenched and r²SCAN relaxed. r²SCAN found the structures, and the hybrids are single points there. DD-PBE0 has 1/ε∞ of exact exchange, and HISS is a double range-separated hybrid. Each site is an O that was chosen at random, apart from its cell's others. \"HSE06, relaxed\" is no single point, but has each structure converged again in HSE06. At each charge DFT relaxed starting structures about the site. Where a first round of those gave a form of the wanted sort, with an even number of electrons, a learned potential proposed more. The lowest form of that sort was taken, which needn't be the lowest in the cell. Where hops were searched, it then settled, step by step, into any lower minimum that it reaches with its charge kept, either over less than 0.2 eV or, if that minimum is no hop away, by a way no higher than its lowest hop. The film wasn't annealed about it. At −1 it's the ion N³⁻ at the chosen O's site, or within 2.5 Å of it. At 0 that N has one hole, and at +1 it's bonded to a neighbouring O, wherever the two then lie. A lone N with two holes, or one that is bonded to several O, wasn't searched. A single hole counts as trapped if two atoms have at least 0.45 of its spin in r²SCAN, by Hirshfeld's moments. r²SCAN tends to spread a hole, and to distort the film too little about it. It may find none where a hybrid would, and the hybrids' single points may bind one too weakly. That, or a missed form, would make the correlation energy U too low. A formation energy has the Fermi level at the same method's conduction edge, counts N from ½N₂ and O from ½O₂ at rest, and has Kumagai and Oba's correction for a charge's images. A level (q/q′) is the Fermi level at which those charges' lowest forms tie. Unless they say otherwise, levels are counted from the same method's conduction edge in the perfect cell, with its atoms at rest, so a positive one is in the band. The valence edge is that cell's highest filled level, and a level under it means that the holes would rather be in the band. Two charges' forms may lie at different places, and what is calculated from both then includes the energy of that move. A site that has no such form, as one that traps nothing, has no value. Two sites that lead to one form count once. The methods share their sites, so they can agree on a difference that is only the sites' scatter. At 30 sites of ten such defects in three compositions, r²SCAN's search was repeated with up to twice the starts and other random shakes. Of their 55 forms, 51 kept their energy within 0.05 eV. The other four differed by 0.3 to 0.5 eV (20 to 35% of r²SCAN's mean gap), two each way, so a search can miss a lower form. In cells four times as large, relaxed again in r²SCAN at the lower cutoff and with no new search, 55 formation energies moved by 0.13 eV, and 39 levels by 0.12 (root mean squares; both about 9% of that gap). Those of charged added O, of two holes and of two trapped electrons moved by up to 0.5. At the same structures, 16 r²SCAN levels differed in VASP by 0.04 eV, and 47 formation energies by 0.08 (root mean squares; 3 and 6% of that gap). From each method's conduction edge, 27 two-electron levels of added O, and of N, F or Cl in an O's place, lay on average 0.60 eV higher in r²SCAN than in the RPA with G₀W₀'s edge, and 0.42 higher in HSE06 (20 and 14% of G₀W₀'s gap). DD-PBE0's and HISS's differed from the RPA's by 2 and 4% of it (root mean squares). No energy or level of this defect in an amorphous film was compared with a measurement, so those and their trends with composition are unchecked. In crystals, the enthalpies of making Zn₃N₂, GaN and InN from their metals' oxides and N₂, with O₂ given off, were compared with measured ones, at 298 K and with r²SCAN's harmonic modes. HSE06's were 8% too low (0.39 eV for each N; a root mean square), which misses our bar of 0.2 eV, DD-PBE0's 8%, r²SCAN's 6% and HISS's 3%. HSE06's changes between metals were off by 22% of the measured changes, within our bar of 50%. In crystalline ZnO, the (0/−1) level's depth under the conduction edge was compared with a measured optical threshold. HSE06's was 45% too shallow (0.95 eV), which misses our bar of 0.3 eV, r²SCAN's 72%, DD-PBE0's 30% and HISS's 27%, though a threshold can overstate a level's depth. There HSE06 puts most of the neutral form's hole on N, as is observed. The level's change between oxides is unchecked. HSE06's gap of amorphous InGaZnO₄ is 21% under measured ones, and DD-PBE0's and HISS's are 8 to 9% over."], "members": [{"member": "In:Ga:Zn = 1:0:5, cooled at 30 K/ps", "note": "Over 9 of 12 sites, with a standard error of about 0.24. Those that have it needn't be typical.", "r²SCAN": 1.37, "HSE06": 0.96, "DD-PBE0": 0.02, "HISS": -0.18, "HSE06, relaxed": 0.9}, {"member": "In:Ga:Zn = 0:1:5, cooled at 30 K/ps", "note": "Over 13 of 14 sites, with a standard error of about 0.23.", "r²SCAN": 0.0, "HSE06": -0.65, "DD-PBE0": -2.02, "HISS": -1.84, "HSE06, relaxed": -0.69}], "agreement": {"margin": 0.34, "all methods": {"on_each_member's_sign": {"agree": 0, "disagree": 0, "too_close_to_tell": 2}, "on_each_pair's_order": {"agree": 1, "disagree": 0}}, "HSE06 against r²SCAN": {"on_each_member's_sign": {"agree": 1, "disagree": 0, "too_close_to_tell": 1}, "on_each_pair's_order": {"agree": 1, "disagree": 0}, "mean_difference": -0.53, "mean_absolute_difference_as_percent_of_the_mean_size": 77.4, "mean_absolute_difference_in_changes_between_members_as_percent_of_their_mean_size": 17.5}, "DD-PBE0 against r²SCAN": {"on_each_member's_sign": {"agree": 0, "disagree": 0, "too_close_to_tell": 2}, "on_each_pair's_order": {"agree": 1, "disagree": 0}, "mean_difference": -1.69, "mean_absolute_difference_as_percent_of_the_mean_size": 246.0, "mean_absolute_difference_in_changes_between_members_as_percent_of_their_mean_size": 48.9}, "HISS against r²SCAN": {"on_each_member's_sign": {"agree": 0, "disagree": 0, "too_close_to_tell": 2}, "on_each_pair's_order": {"agree": 1, "disagree": 0}, "mean_difference": -1.7, "mean_absolute_difference_as_percent_of_the_mean_size": 247.4, "mean_absolute_difference_in_changes_between_members_as_percent_of_their_mean_size": 21.2}, "HSE06, relaxed against r²SCAN": {"on_each_member's_sign": {"agree": 1, "disagree": 0, "too_close_to_tell": 1}, "on_each_pair's_order": {"agree": 1, "disagree": 0}, "mean_difference": -0.58, "mean_absolute_difference_as_percent_of_the_mean_size": 84.7, "mean_absolute_difference_in_changes_between_members_as_percent_of_their_mean_size": 16.1}}}]}